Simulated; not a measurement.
{"formula": "Si3N4", "space_group": "P31c", "property": "piezoelectric response", "method": {"name": "r²SCAN, from the Berry phases and stresses of strained cells, the Born charges and the vibrations at Γ, at 0 K", "program": "dft", "known_error": "In our tests of r²SCAN on three crystals like wurtzite, d₃₃ was 2 to 20% from the measured one, and a soft crystal's coefficients, or those whose electrons' and atoms' parts largely cancel, can be much further off."}, "notes": ["The coefficients are the independent ones of one domain, in Voigt's notation, with x along a and y in the plane of a and b. e is for a held strain, and d for a free crystal.", "The remaining notes are on the crystal's structure and ground state.", "The gap in r²SCAN is typically 20 to 30% too narrow, by our tests."], "caution": "Some of these results are doubtful; see the notes after them.", "values": {"largest_longitudinal_e_C_per_m2": 0.16, "largest_longitudinal_d_pC_per_N": 0.4, "largest_shear_d_pC_per_N": 0.5, "size_of_hydrostatic_d_pC_per_N": 0.2, "largest_longitudinal_g_mV_m_per_N": 5.6, "largest_thickness_coupling_k2_percent": 0.1, "largest_shear_thickness_coupling_k2_percent": 0.1, "largest_clamped_film_e31f_C_per_m2": 0.1, "largest_harvesting_figure_GPa": 0.2, "e_C_per_m2": {"e11": 0.06, "e15": -0.05, "e31": 0.01, "e33": 0.16}, "d_pC_per_N": {"d11": 0.2, "d15": -0.3, "d31": -0.1, "d33": 0.4}, "elastic_constants_GPa": {"C11": 436, "C12": 148, "C13": 130, "C33": 476, "C44": 136, "C15": -14.6}}, "structure": {"cell": {"a": 7.752, "c": 5.619}, "sites": [["Si", "6c", 0.082, 0.5125, 0], ["Si", "6c", 0.0863, 0.8328, 0.2922], ["N", "2a", 0, 0, 0.2928], ["N", "2b", "1/3", "2/3", 0.9445], ["N", "6c", 0.0034, 0.6852, 0.0386], ["N", "6c", 0.0455, 0.3902, 0.2727]], "relaxed_in": "r²SCAN", "starting_structure": "a calculated one from the Materials Project"}, "ground_state": {"method": "r²SCAN", "program": "dft", "energy_above_hull_meV_per_atom": 0, "magnetic_order": "none"}, "notes_on_the_results": {"notes": ["The longitudinal e is largest in size along c, at +0.16 C/m². Of that, −0.04 comes from the electrons with the atoms held, and +0.20 from the atoms' shifts, to which the vibration at 851 cm⁻¹ (73% N and 27% Si, by kinetic energy) gives +0.58.", "A plate's most nearly longitudinal thickness vibration has a coupling k² of up to 0.1%, with the plate's normal along c. Along it, the static permittivity with the cell held is 7.6, and the stiffness against stretching is 476 GPa. A shear thickness vibration's k² is up to 0.1%, with the normal along (x, y, z) = (−0.59, 0.00, 0.81).", "In a film that its substrate holds in the plane, the transverse coefficient e₃₁,f, which is the charge on its faces for a stretch in the plane, is up to 0.10 C/m² in size, with the film's normal along (x, y, z) = (0.81, 0.00, 0.59). The harvesting figure e₃₁,f²/ε is up to 0.2 GPa, with the normal along (x, y, z) = (0.81, 0.00, 0.59), where the film's relative permittivity is 7.7.", "In size, the largest longitudinal d is 0.4 pC/N, along c. The largest voltage coefficient g of a plate with electrodes on its faces, which is d over the free crystal's permittivity, both along its normal, is 5.6 mV m/N, along c. The largest shear coefficient of any cut is 0.5 pC/N in size, with the field along (x, y, z) = (−0.57, 0.00, 0.82), and the shear in a plane that contains the field. The hydrostatic coefficient, which is the polarisation that an equal pressure on all sides gives, is 0.2 pC/N in size. For a field along the polar axis, in whichever sense gives the larger result, the least of the three principal strain coefficients is −0.1 pC/N. That is no further from zero than its error of 0.8 pC/N, so its sign isn't settled."]}, "run_times": {"this_property": ["r²SCAN DFPT Γ-point phonons, permittivity and Born charges with their ground state (28 atoms, 36 k-points, 4×4×4 k-mesh for the field's response in a reduced basis): 9.2 min on 16 vCPUs (Intel Xeon).", "r²SCAN single point with Berry-phase polarisation (28 atoms, 80 k-points): 37 s on 4 vCPUs (AMD EPYC).", "r²SCAN single point with Berry-phase polarisation, 4 runs (28 atoms, 80 k-points): 18 to 34 s each on 16 vCPUs, summing to 96 s.", "Together these used 2.9 vCPU-hours."]}}